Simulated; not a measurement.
{"formula": "Ba2I3Br", "space_group": "C2/m", "property": "refractive index and optical absorption", "method": {"name": "r²SCAN+rVV10 by independent particles, moved to HSE06's gap, without excitons, local fields, phonons or spin–orbit coupling", "program": "dft", "known_error": "In our tests on 54 crystals with direct gaps over 1.2 eV, it missed the refractive index measured below the gap by 3% on average, while Abbe numbers were about a quarter too high, and absorption near the edge was often only half the measured."}, "notes": ["If p, d or f levels of I form a band edge, spin–orbit coupling mixes them, which can brighten a weak or forbidden transition, though not one that parity forbids, and can shrink the spread between polarisations.", "The onsets rest on HSE06's gap, which is too narrow in such halides, and leave out excitons, which lower a real edge and so take back part of that error. In our tests on five, that gap lay from 1.5 eV under the measured edge of absorption to 0.3 above it.", "The remaining notes are on the crystal's structure and ground state.", "The gap of a halide in r²SCAN+rVV10 is typically 25 to 35% too narrow, by our tests.", "With spin–orbit coupling a gap in r²SCAN+rVV10 is usually too narrow, so it needn't be nearer the real one than the gap without."], "caution": "Some of these results are doubtful; see the notes after them.", "structure": {"cell": {"a": 19.094, "b": 5.235, "c": 12.209, "beta": 113.02}, "sites": [["Ba", "4i", 0.1109, 0, 0.4151], ["Ba", "4i", 0.3598, 0, 0.166], ["I", "4i", 0.162, 0, 0.0283], ["I", "4i", 0.2885, 0, 0.3958], ["I", "4i", 0.4466, 0, 0.7836], ["Br", "4i", 0.0722, 0, 0.6578]], "relaxed_in": "r²SCAN+rVV10", "starting_structure": "a calculated one from the Alexandria database"}, "values": {"refractive_index_at_long_wavelengths": 1.85, "electronic_permittivity": 3.44, "refractive_index_at_589_nm": 1.9, "refractive_index_at_589_nm_by_polarisation": {"at 21° from c": 1.89, "along b": 1.9, "at 44° from a": 1.91}, "birefringence_at_long_wavelengths": 0.018, "birefringence_at_589_nm": 0.019, "abbe_number": 26, "onset_of_direct_absorption_at_1_per_μm_eV": 5.05, "onset_above_band_gap_eV": 0.24, "onset_of_direct_absorption_at_10_per_μm_eV": 5.48, "direct_absorption_at_589_nm_per_μm": 0, "efficiency_of_an_ideal_solar_cell_0.5_μm_thick_by_direct_absorption_percent": 0.0}, "ground_state": {"method": "r²SCAN+rVV10", "program": "dft", "energy_above_hull_meV_per_atom": 78, "magnetic_order": "none"}, "notes_on_the_results": {"notes": ["Every transition is moved up by 0.64 eV, which makes the least direct gap 4.92 eV, as in HSE06. The band gap in HSE06 is 4.81 eV, and without phonons nothing is absorbed between the two.", "The transition across r²SCAN+rVV10's least direct gap, at Γ, is weak: its Kane energy 2|p|²/m is 0.56 eV, as a mean over polarisations. The first transition at that point whose mean Kane energy is 1 eV or more lies 0.12 eV higher.", "Some polarisation reaches 1 per μm at 4.93 eV, and at 5.14 eV all of them do, a spread of 0.21 eV. The first polarisation lies at 31° from a and the last at 5° from a, 26° apart. In between, the strongest absorption falls back to 1.8 per μm, at 5.03 eV.", "Up to 12 eV, the mean ε₂, smoothed by 0.1 eV, has a peak of 6.8 at 7.4 eV.", "Spin–orbit coupling, which is left out, narrows the least direct gap by 0.27 eV, and may move the onsets by as much."]}, "run_times": {"this_property": ["HSE06 single point with band energies (12 atoms, 15 k-points, bands at 6 k-points): 32 s on 16 vCPUs (AMD EPYC).", "r²SCAN+rVV10 single point with independent-particle optics (12 atoms, 36 k-points, 190 bands, k·p interpolation between the k-points): 2.6 min on 4 vCPUs (Intel Xeon).", "r²SCAN+rVV10 single point with independent-particle optics (12 atoms, 36 k-points, 1 k-point for the optics, 61 empty bands): 50 s on 4 vCPUs (Intel Xeon).", "Together these used 22 vCPU-minutes."]}}